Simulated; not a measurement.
{"formula": "MgHfWO6", "space_group": "P4_2nm", "property": "Seebeck coefficient against doping and temperature", "of": {"carriers": "electrons"}, "method": {"name": "Boltzmann equation at a constant relaxation time, on r²SCAN's bands with spin–orbit coupling", "program": "The DFT code and BoltzTraP2 26.3.1", "known_error": "In our only tests with gaps over 1 eV in r²SCAN, on three oxides and TiCoSb, whose gaps reach 2.2 eV, it fell short of all 14 measured coefficients, typically by a third. Our checks add no k-points between the lines that a note describes, so a value can occasionally be off by several times what they show, above all where many bands cross near an edge, as in a supercell."}, "notes": ["Each mass is that of one parabolic band with as many electrons and the same conductivity or Seebeck coefficient.", "The values without an axis are for grains of all orientations side by side.", "While one sign of carrier conducts, the coefficient depends on how the relaxation time changes with energy, and not on its length. The second set of values has scattering in proportion to the density of states, which in doped crystals missed measurements by more, nearly always falling short, and sometimes had the wrong sign.", "Doping only moves the Fermi level in the static crystal's bands, which is crude at 10²¹ per cm³. Phonon drag and polarons are left out, and whether the crystal can be so doped or so heated isn't calculated.", "The remaining notes are on the crystal's structure and ground state.", "The gap in r²SCAN is typically 20 to 30% too narrow, by our tests."], "caution": "Some of these results are doubtful; see the notes after them.", "structure": {"cell": {"a": 4.739, "c": 9.233}, "sites": [["Mg", "2a", 0, 0, 0], ["Hf", "2a", 0, 0, 0.3316], ["W", "2a", 0, 0, 0.6671], ["O", "4c", 0.1904, 0.1904, 0.5132], ["O", "4c", 0.1922, 0.1922, 0.8213], ["O", "4c", 0.2121, 0.2121, 0.17]], "relaxed_in": "r²SCAN", "starting_structure": "a calculated one from the Alexandria database"}, "values": {"net_doping_per_cm3": [1e+18, 1e+19, 1e+20, 1e+21], "seebeck_coefficient_microvolt_per_K": {"300 K": [-684, -486, -289, -110], "600 K": [-758, -560, -362, -169], "900 K": [-796, -598, -399, -202]}, "seebeck_coefficient_with_scattering_by_density_of_states_microvolt_per_K": {"300 K": [-640, -442, -245, -53], "600 K": [-709, -510, -312, -117], "900 K": [-753, -554, -356, -159]}, "seebeck_coefficient_by_axis_microvolt_per_K": {"a": {"300 K": [-706, -508, -310, -126], "600 K": [-780, -581, -383, -189], "900 K": [-815, -617, -418, -221]}, "c": {"300 K": [-671, -473, -276, -97], "600 K": [-741, -543, -345, -150], "900 K": [-778, -579, -381, -182]}}, "conductivity_over_relaxation_time_1e18_per_ohm_m_s": {"300 K": [0.01, 0.1, 1.0, 8.7], "600 K": [0.007, 0.07, 0.69, 6.0], "900 K": [0.0048, 0.048, 0.48, 4.3]}, "conductivity_over_relaxation_time_by_axis_1e18_per_ohm_m_s": {"a": {"300 K": [0.0057, 0.057, 0.58, 5.7], "600 K": [0.0047, 0.047, 0.47, 4.3], "900 K": [0.0036, 0.036, 0.35, 3.3]}, "c": {"300 K": [0.019, 0.19, 1.8, 15], "600 K": [0.012, 0.12, 1.1, 9.4], "900 K": [0.0073, 0.073, 0.72, 6.3]}}, "fermi_level_above_the_conduction_band_bottom_eV": {"300 K": [-0.15, -0.09, -0.02, 0.06], "600 K": [-0.35, -0.23, -0.11, 0.02], "900 K": [-0.58, -0.41, -0.23, -0.04]}, "conductivity_mass_in_electron_masses": {"300 K": [2.8, 2.8, 2.8, 3.2], "600 K": [4.0, 4.0, 4.1, 4.7], "900 K": [5.8, 5.8, 5.9, 6.6]}, "seebeck_mass_in_electron_masses": {"300 K": [4.4, 4.4, 4.3, 4.0], "600 K": [3.9, 3.9, 3.9, 3.6], "900 K": [3.5, 3.5, 3.5, 3.3]}, "highest_power_factor_over_relaxation_time_1e10_W_per_m_K2_s": {"300 K": 12, "600 K": 17, "900 K": 18}, "doping_at_that_power_factor_per_cm3": {"300 K": 5e+20, "600 K": 8e+20, "900 K": 1e+21}, "seebeck_coefficient_at_that_power_factor_microvolt_per_K": {"300 K": -164, "600 K": -188, "900 K": -202}, "gap_of_these_bands_eV": 2.9}, "ground_state": {"method": "r²SCAN", "program": "dft", "energy_above_hull_meV_per_atom": 66, "magnetic_order": "none"}, "notes_on_the_results": {"notes": ["The bands have a gap of 2.90 eV, against a gap of 2.95 eV without spin–orbit coupling.", "Within 0.3 eV of their bottom, the conduction bands have minima at Γ (one valley), at a point near k = (0.35, 0.35, 0.5) (one valley, in one spin–orbit branch, 0.09 eV higher), at Γ (one valley, 0.14 eV higher), at A (one valley, in one spin–orbit branch, 0.15 eV higher) and further off at other points. Here k is in the reciprocal axes of the conventional cell. Valleys with a barrier of under 15 meV between them count as one. Where the coupling parts the spins, a valley that is named for a point may lie beside it. Where two bands cross, the interpolation can make the crossing look like a valley.", "The sums count the calculated bands' states within 1.2 eV of the band edges, with BoltzTraP2's limit on the Fermi function's argument (fd._FD_XMAX) set to 60. For the second set, our script finds the mean squared velocity at each energy in bins of 0.005 meV, on up to eight randomly shifted k-meshes.", "BoltzTraP2 interpolated the bands from 242 k-points that symmetry leaves distinct, and misses further points near the edges by about 1 meV. The crystal's lattice planes lie up to 9.2 Å apart, so each k-point near a band edge was put on a line of 12 across the zone, at right angles to those planes. As a check, the sums were repeated with lines of half as many, and with a Fourier series that is smoother from one line to the next, each time with other random shifts. That changes the given tables of Seebeck coefficients and conductivities by 1% or less, with a coefficient's size taken as at least 86 μV/K and at most 500.", "The highest power factor is sought among the dopings of 10¹⁷ to 10²¹ per cm³ that give the coefficient the carriers' own sign, and leave the Fermi level within 0.5 eV of the gap. At 900 K it is still rising at one of those limits."]}, "run_times": {"this_property": ["r²SCAN+SOC single point with band energies, 3 runs (18 atoms, 75 k-points): from 13 s (bands at 8 k-points) to 29 s (bands at 67 k-points) on 16 vCPUs (AMD EPYC), summing to 61 s.", "r²SCAN+SOC single point with band energies (18 atoms, 75 k-points, bands at 171 k-points): 12 min on 16 vCPUs (Intel Xeon).", "BoltzTraP2, band interpolation and Boltzmann transport, 3 runs (18 atoms, 28 bands): from 27 s (143 irreducible k-points) to 42 s (242 irreducible k-points) on 4 vCPUs (AMD EPYC), summing to 1.8 min.", "BoltzTraP2, band interpolation and search for valleys (18 atoms, 28 bands, 77 irreducible k-points): 3 s on 4 vCPUs (AMD EPYC).", "Together these used 3.7 vCPU-hours."]}}